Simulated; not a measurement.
{"formula": "Sr2CuO2Cl2", "space_group": "I4/mmm", "property": "relaxed structure and ground state", "method": {"name": "PBE+D3", "program": "dft", "in_general": "The crystal is relaxed with density functional theory in a plane-wave PAW code, using PBE+D3, with spin. That is PBE, a GGA functional, with the D3(BJ) correction for dispersion forces. DFT starts from a learned potential's guess (PET-MAD or PET-OMat) where that lies near the starting structure, and from the starting structure too where the guess goes far. A few collinear magnetic orders are tried wherever a moment survives, and the relaxation keeps the starting symmetry unless such an order lowers it. All this is at 0 K, for perfectly ordered crystals, without zero-point energy, spin–orbit coupling or a Hubbard U."}, "structure": {"cell": {"a": 3.958, "c": 15.61}, "sites": [["Sr", "4e", 0, 0, 0.3915], ["Cu", "2a", 0, 0, 0], ["O", "4c", 0, 0.5, 0], ["Cl", "4e", 0, 0, 0.1844]], "relaxed_in": "PBE+D3", "starting_structure": "a measured one from the Crystallography Open Database", "before_relaxation": {"space_group": "I4/mmm", "cell": {"a": 3.975, "c": 15.618}, "sites": [["Sr", "4e", 0, 0, 0.3922], ["Cu", "2a", 0, 0, 0], ["O", "4c", 0, 0.5, 0], ["Cl", "4e", 0, 0, 0.1832]]}}, "values": {"volume_Å3_per_atom": 17.47, "density_g_per_cm3": 4.64, "formation_energy_eV_per_atom": -2.202, "band_gap_eV": 0.0, "magnetic_order": "none"}, "measured": ["Measured at an unlisted temperature: a = 3.975 Å and c = 15.618 Å (Grande and Müller-Buschbaum, Zeitschrift für anorganische und allgemeine Chemie, 1975; COD 2002194). The relaxed volume is 0.9% smaller. In the measured cell, the relaxed fractional coordinates put every atom within 0.02 Å of its measured place."], "notes_on_the_results": {"notes": ["Relaxed Sr₂CuO₂Cl₂: space group I4/mmm, 7 atoms in the primitive cell, 17.47 Å³ per atom, 4.64 g/cm³", "Neighbours: Sr has 4 O at 2.60 Å and 5 Cl (4 at 3.04 and 1 at 3.23 Å). Cu has 4 O at 1.98 Å and 2 Cl at 2.88 Å [CuO₄Cl₂ octahedron, uneven bonds]. O has 2 Cu at 1.98 Å (180° apart) and 4 Sr at 2.60 Å. Cl has 1 Cu at 2.88 Å and 5 Sr (4 at 3.04 and 1 at 3.23 Å). The shortest Sr–Cu distance is 3.27 Å, Sr–Sr 3.39 Å and Cu–Cu 3.96 Å.", "Formation energy: −2.202 eV per atom, from fcc Sr (space group Fm-3m), fcc Cu (space group Fm-3m), O₂ molecules and Cl₂ molecules.", "Magnetism: no moments. Weak ones appear on a coarse mesh of k-points, but not on the finest.", "Band gap (PBE+D3): none, so it is a metal. The density of states at the Fermi level, averaged over about 0.1 eV, is 0.12 per eV per atom."]}, "run_times": {"this_calculation": ["PBE+D3 single point, 11 runs: from 5 s (7 atoms, 64 k-points, spin-polarised) to 28 s (7 atoms, 800 k-points, spin-polarised) on 4 vCPUs (Intel Xeon), summing to 2.2 min.", "PBE+D3 relaxation (7 atoms, 400 k-points, spin-polarised, 6 steps): 25 s on 4 vCPUs (Intel Xeon).", "PBE+D3 single point with band energies (7 atoms, 400 k-points, bands at 172 k-points): 11 s on 4 vCPUs (Intel Xeon).", "s-dftd3, D3 dispersion energies at several volumes (7 atoms): 1 s on 4 vCPUs (Intel Xeon).", "Together these used 11 vCPU-minutes."]}}